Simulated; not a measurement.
{"formula": "La3MnGaS7", "space_group": "P6_3", "property": "surface energy and band edges", "of": {"face": "(1 1 -2 1)", "terminations": ["S, with S at 0.48 Å, Mn (out of MnS) at 0.72 Å and S at 0.93 Å beneath it as cut", "S (out of MnS), with S at 0.53 Å and La at 1.07 Å beneath it as cut"]}, "method": {"name": "r²SCAN on a slab", "program": "dft"}, "notes": ["The cut isn't flat, but goes round some atoms.", "The slab's two sides differ, so its energy and stress are their means, and any pair of numbers is in the order of the terminations.", "The slab is bare and stoichiometric. A learned potential (PET-OMat) chose its cut.", "The remaining notes are on the crystal's structure and ground state.", "r²SCAN can choose the wrong magnetic order, or give one to a crystal that really has none."], "caution": "Some of these results are doubtful; see the notes after them.", "values": {"mean_surface_energy_J_per_m2": null, "ionisation_energy_eV": null, "electron_affinity_eV": null}, "structure": {"cell": {"a": 10.266, "c": 6.068}, "sites": [["La", "6c", 0.1394, 0.3748, 0], ["Mn", "2a", 0, 0, 0.2186], ["Ga", "2b", "1/3", "2/3", 0.5814], ["S", "2b", "1/3", "2/3", 0.2131], ["S", "6c", 0.0883, 0.2334, 0.4602], ["S", "6c", 0.1003, 0.5823, 0.7291]], "relaxed_in": "r²SCAN", "starting_structure": "a measured one from the Crystallography Open Database", "slab": {"atoms": 120, "thickness_A": 19.6, "surface_cell": {"a": 11.92, "b": 11.92, "gamma": 96.4}}}, "ground_state": {"method": "r²SCAN", "program": "dft", "energy_above_hull_meV_per_atom": 0, "magnetic_order": "antiferromagnetic"}, "notes_on_the_results": {"notes": ["Those differ slightly, which adds to the error of any difference between the runs, and can by itself fail a check.", "As cut, the slab has an electric field inside, from a polar cut or from charge that passes between its sides, and it wasn't relaxed. Another termination of this face needn't have one. Such a field tilts a slab's levels, and makes its energy depend on its thickness. So its figures are unreliable, and none is given as a value.", "The cut breaks 12.7 La–S (2.87 to 3.51 Å), 2.1 Mn–S (2.56 to 2.62 Å) and 0.7 Ga–S (2.28 Å) bonds per nm², besides 0.7 Mn–Mn (3.03 Å) contacts, for the two new faces together.", "The remaining notes are on the crystal's structure and ground state.", "Without a U, the gap in r²SCAN of a compound with moments on an open d shell can be several times too narrow."], "on_the_method": {"known_error": "None applies, since it gives no value."}}, "run_times": {"this_property": ["The learned potential PET-OMat, first guess at the structure, which DFT may not use (24 atoms): 9 s on 4 vCPUs (Intel Xeon).", "The learned potential PET-OMat, screening and relaxations of candidate slabs, 6 runs: from 1.9 min (at most 96 atoms, 1 face) to 7.9 min (at most 96 atoms, 12 faces) on 16 vCPUs (AMD EPYC), summing to 21 min.", "r²SCAN single point, 12 runs (spin-polarised): from 27 s (24 atoms, 28 k-points) to 5.4 min (24 atoms, 425 k-points) on 16 vCPUs (AMD EPYC), summing to 23 min.", "r²SCAN single point (120 atoms, 25 k-points, spin-polarised, cell with vacuum): 23 min on 32 vCPUs (Intel Xeon).", "r²SCAN single point, 2 runs (24 atoms, spin-polarised): 37 s (16 k-points) and 97 s (24 k-points) on 4 vCPUs (AMD EPYC).", "r²SCAN relaxation in a fixed cell, 4 runs (6 k-points, spin-polarised, cell with vacuum): from 94 s (48 atoms, 6 steps) to 2.3 min (72 atoms, 6 steps) on 16 vCPUs, summing to 8.2 min.", "r²SCAN single point with band energies, 2 runs (72 atoms, 8 k-points, bands at 17 k-points, spin-polarised, cell with vacuum): 4.3 to 4.5 min each on 16 vCPUs (AMD EPYC).", "r²SCAN single point with band energies (24 atoms, 16 k-points, bands at 1 k-point, spin-polarised): 44 s on 4 vCPUs (AMD EPYC).", "HSE06 single point with band energies (24 atoms, 16 k-points, bands at 2 k-points, spin-polarised): 2.1 min on 16 vCPUs (AMD EPYC).", "HSE06 single point (48 atoms, 4 k-points, spin-polarised, cell with vacuum): 56 min on 16 vCPUs (AMD EPYC).", "HSE06 single point, 2 runs (spin-polarised, cell with vacuum): 3.1 min (48 atoms, 4 k-points) and 3.4 min (72 atoms, 2 k-points) on 16 vCPUs (AMD EPYC).", "r²SCAN relaxation in a fixed cell, 2 runs (3 k-points, spin-polarised, cell with vacuum): 2.0 min (96 atoms, 5 steps) and 2.9 min (72 atoms, 11 steps) on 16 vCPUs (AMD EPYC).", "r²SCAN single point, 7 runs (spin-polarised): from 29 s (24 atoms, 40 k-points) to 4.5 min (24 atoms, 390 k-points) on 16 vCPUs (AMD EPYC), summing to 16 min.", "r²SCAN single point (24 atoms, 20 k-points, spin-polarised): 84 s on 4 vCPUs (Intel Xeon).", "r²SCAN single point, 2 runs (96 atoms, 30 k-points, spin-polarised, cell with vacuum): 8.2 to 8.7 min each on 32 vCPUs (AMD EPYC).", "r²SCAN single point with band energies (96 atoms, 8 k-points, bands at 17 k-points, spin-polarised, cell with vacuum): 9.7 min on 16 vCPUs (AMD EPYC).", "Together these used 63 vCPU-hours.", "These runs were for 7 cuts of its faces together."]}}